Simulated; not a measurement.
{"formula": "Ag2SbAsSe4", "space_group": "Imma", "property": "Mössbauer parameters", "of": {"nucleus": "121Sb"}, "method": {"name": "r²SCAN", "program": "dft", "known_error": "In our tests its isomer shifts missed 16 measured ones by 0.5 mm/s on average, and its quadrupole couplings missed 83 measured ones of various elements, three of them Sb's, by 10% in the median."}, "notes": ["The parameters are for atoms at rest. Velocities are for the γ ray of 37.13 keV. The coupling is eQVzz, for the ground level's tabulated quadrupole moment Q of −543 mb (Stone, IAEA, INDC(NDS)-0833, 2021).", "The isomer shift is against InSb, from the density at the nucleus by a straight line that is fitted to the measured shifts of 16 sites. In our tests that line put InSb itself at +0.47 mm/s, and not at zero. How well it ranks similar crystals hasn't been tested.", "Spin–orbit coupling is left out, which can move the gradients at and beside Sb. In our tests it moved some heavy elements' by next to nothing, and Bi's in Bi₂Se₃ by over half.", "The remaining notes are on the crystal's structure and ground state.", "r²SCAN puts Cu's and Ag's filled d levels too high, so such a compound's gap is typically 0.6 to 1.1 eV too narrow, and can close."], "values": {"sites": {"Sb": {"isomer_shift_mm_per_s": -7.42, "quadrupole_coupling_mm_per_s": 0.3, "Vzz_1e21_V_per_m2": -0.69, "asymmetry": 0.15, "Vzz_axis": "at 35° to its shortest bond (to Se)"}}}, "structure": {"cell": {"a": 7.935, "b": 8.087, "c": 11.296}, "sites": [["Ag", "4a", 0, 0, 0], ["Ag", "4c", 0.25, 0.25, 0.25], ["Sb", "4b", 0, 0, 0.5], ["As", "4d", 0.25, 0.25, 0.75], ["Se", "8h", 0, 0.0113, 0.7529], ["Se", "8i", 0.2449, 0.25, 0.9953]], "relaxed_in": "r²SCAN", "starting_structure": "a calculated one from the Alexandria database"}, "ground_state": {"method": "r²SCAN", "program": "dft", "energy_above_hull_meV_per_atom": 61, "magnetic_order": "none"}, "notes_on_the_results": {"notes": ["By Löwdin's projections, Sb's valence shell holds 1.93 s and 2.45 p electrons, of which the p orbital along the axis of Vzz holds 0.82 electrons, and the two across it 0.82 each on average. These counts move charge from anions to cations, so they compare only between sites with like neighbours, and to about 0.03 electron. In our tests an imbalance of under 0.2 electron followed the gradient poorly. In a few test crystals an s electron was worth about −19 mm/s of shift, and a p electron +1."]}, "run_times": {"this_property": ["r²SCAN single point with electric field gradients, 2 runs (16 atoms): 13 s (288 k-points) and 28 s (8×8×8 k-mesh) on 16 vCPUs (AMD EPYC).", "r²SCAN single point (16 atoms, 288 k-points): 23 s on 16 vCPUs (AMD EPYC).", "Together these used 17 vCPU-minutes."]}}